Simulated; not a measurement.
{"material": "amorphous Si₆₇B₃₃ oxynitride with 38% N", "nominal_atomic_percent": {"B": 12.98, "N": 23.05, "O": 37.61, "Si": 26.36}, "how_its_cells_were_made": "The learned potential PET-MAD-S 1.6 cooled 6 melts of about 100 atoms (starting temperature 3900 to 4400 K) at 110 to 120 K/ps, with its pressure corrected to DFT's, to 45% of their starting temperature, and then to 300 K in a few ps. VASP, in r²SCAN+rVV10 without spin, then relaxed each glass's atoms and volume at 0 K. Springs kept the hot anions from pairing. So fast a quench leaves more disorder than a real glass has, and the composition may really crystallise or unmix.", "cell": "Number 5 of 6. One cell's values scatter about the glass's.", "atoms_in_the_cell": {"B": 13, "N": 23, "O": 37, "Si": 26}, "structure": {"method": "A learned potential's quench, last relaxed in r²SCAN+rVV10 by our DFT code.", "cubic_cell_side_angstrom": 10.569, "positions_angstrom": {"B": [[1.14, 7.81, 8.15], [2.58, 9.47, 9.26], [9.72, 3.01, 6.66], [1.03, 4.37, 5.44], [8.62, 5.62, 2.0], [1.62, 8.0, 1.99], [10.32, 0.99, 5.1], [9.1, 1.22, 10.43], [2.51, 2.98, 9.0], [4.59, 5.5, 9.48], [3.19, 6.63, 0.64], [8.45, 3.39, 1.09], [7.25, 2.55, 7.13]], "N": [[8.5, 2.94, 2.39], [1.77, 7.0, 3.25], [3.91, 7.5, 4.46], [0.16, 8.75, 7.52], [8.58, 2.89, 7.51], [9.9, 0.65, 9.26], [9.55, 8.76, 10.18], [8.02, 9.11, 8.2], [8.62, 2.55, 10.41], [1.08, 0.01, 0.66], [4.49, 3.37, 6.09], [1.71, 2.32, 10.01], [5.56, 5.04, 10.46], [0.39, 4.64, 4.1], [10.3, 7.12, 5.12], [8.32, 4.85, 0.82], [8.96, 0.36, 1.24], [3.44, 1.28, 1.59], [10.42, 1.56, 3.77], [3.96, 6.07, 1.78], [2.61, 9.17, 2.49], [10.43, 4.43, 6.58], [1.8, 3.0, 5.07]], "O": [[2.15, 5.21, 5.93], [2.04, 4.02, 8.25], [3.64, 4.72, 3.92], [2.05, 7.36, 0.79], [7.58, 9.06, 2.58], [0.23, 8.52, 2.04], [7.67, 4.79, 8.89], [3.25, 3.88, 0.62], [10.23, 10.21, 5.32], [4.66, 5.03, 8.19], [5.82, 9.32, 4.42], [3.78, 2.58, 8.71], [6.91, 2.13, 5.86], [8.39, 6.78, 6.98], [7.27, 7.05, 10.08], [6.23, 2.74, 8.04], [9.85, 6.12, 2.32], [8.38, 5.03, 5.1], [8.08, 8.88, 5.41], [5.03, 1.72, 3.92], [6.91, 9.52, 0.06], [0.85, 6.48, 8.11], [6.25, 6.55, 4.77], [10.23, 4.34, 9.19], [2.29, 8.24, 8.74], [3.55, 6.28, 9.91], [3.35, 9.63, 10.4], [1.33, 2.98, 2.12], [5.93, 8.08, 6.68], [5.32, 3.26, 1.88], [6.26, 4.01, 4.16], [10.22, 1.88, 6.15], [1.78, 8.94, 5.31], [7.54, 5.94, 2.76], [7.98, 0.56, 3.87], [1.94, 10.56, 8.68], [6.13, 0.7, 1.76]], "Si": [[8.98, 1.46, 2.86], [0.22, 8.75, 5.78], [2.4, 2.57, 1.0], [7.3, 10.21, 1.44], [3.12, 4.02, 5.32], [8.78, 3.62, 9.05], [7.19, 5.45, 10.27], [0.23, 6.24, 3.65], [7.87, 8.49, 9.82], [3.4, 6.21, 3.37], [7.4, 9.63, 4.12], [5.42, 7.88, 5.11], [2.72, 10.29, 1.23], [2.56, 8.45, 4.01], [0.81, 3.02, 3.65], [9.37, 5.93, 6.0], [4.97, 1.72, 2.28], [4.62, 4.55, 1.19], [5.69, 2.76, 4.99], [7.1, 5.34, 4.18], [0.7, 4.88, 8.09], [9.66, 9.57, 8.62], [7.57, 8.2, 6.83], [10.27, 9.59, 0.96], [1.0, 0.83, 9.72], [4.8, 3.45, 7.77]]}}, "density": {"method": "The volume that VASP's r²SCAN+rVV10 gave after the learned potential's quench.", "known_error": "It was 4% from the measured density (root mean square) in 45 oxide glasses and dense films.", "g_per_cm3": 2.51}, "thermal_conductivity": {"method": "Calculated by the harmonic theory of Allen and Feldman, in r²SCAN+rVV10 without spin, by our plane-wave PAW DFT code. That relaxed the cell's atoms again at its volume, to 0.003 eV/Å, and found its force constants by perturbation theory, at 500 eV and Γ. They were interpolated to 4×4×4 wavevectors, with the long-ranged forces of the Born charges. A mode's diffusivity sums its couplings to the others by the heat flux, and we gave that sum's delta function a Gaussian's standard deviation of 1.9 meV, which is four spacings of the lower half of the modes. The modes have Bose–Einstein statistics, and the structure is frozen at every temperature. Anharmonicity, the long free paths of sound waves, any electrons' heat and a film's interfaces are left out.", "known_error": "It usually reads low, and it failed its check on films. For about 55 bulk oxide glasses at room temperature, it gave a median 0.8 of the measured value, and 0.65 to 1.1 for eight in ten. About a quarter of those were measured as diffusivities, which we multiplied by our own heat capacities. For 19 oxide and nitride films the median was 0.8 too, but that range was 0.5 to 1.6, and it predicted the changes between one laboratory's films no better than assuming none. In–Zn and In–Ga–Zn oxides read 0.45 to 0.75, and no oxide of Hf or Zr could be checked. Other temperatures are nearly unchecked, and the cold values can be much lower still, as Si₃N₄'s was at 100 K.", "at_300_k_w_per_m_k": 0.968, "along_x_y_and_z_at_300_k_w_per_m_k": [0.942, 0.935, 1.03], "by_temperature_w_per_m_k": {"100 K": 0.401, "150 K": 0.604, "200 K": 0.757, "250 K": 0.875, "300 K": 0.968, "400 K": 1.1, "500 K": 1.18, "600 K": 1.24}}, "dielectric_response": {"method": "Perturbation theory in r²SCAN+rVV10 by our DFT code, on a shifted 2×2×2 mesh, with the ions' part from the harmonic modes at Γ. One soft mode can dominate that part in a cell.", "known_error": "These weren't themselves checked against measurements. In 356 oxide cells both constants were a median 2% above those of a method in VASP, whose static constant erred by about 25% against measured oxides. That one was 1.6 to 1.8 times too high for five of nine films with much La or Zr, and only 0.4 to 0.6 of the four highest measured constants, those of Nb₂O₅, SrTa₂O₆, LaLuO₃ and a bismuth borate.", "electronic_dielectric_constant": 2.83, "static_dielectric_constant": 5.19, "mean_born_charges_e": {"B": 2.15, "N": -2.06, "O": -1.74, "Si": 3.22}}, "run_times": ["r²SCAN+rVV10 relaxation, perturbation theory with a field and Allen–Feldman sums in our DFT code (99 atoms): 344 s on 16 vCPUs (AMD EPYC)."]}